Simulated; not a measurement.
{"formula": "RbPa3S6", "space_group": "P2_1/m", "property": "electric field gradients and quadrupole couplings", "method": {"name": "r²SCAN+rVV10", "program": "dft", "known_error": "In our tests on 74 crystals, none a known magnet or with a U, 83 quadrupole couplings lay typically 10% from the measured ones, but small ones can be far off, and in four salts with nearly degenerate d orbitals Fe's Mössbauer splittings were mostly 1.6 to 3 times too large."}, "notes": ["The gradients are for atoms at rest. Vzz is the tensor's principal value of largest size. A coupling is the size of eQVzz/h, for the isotope's tabulated quadrupole moment Q (Stone, IAEA, INDC(NDS)-0833, 2021). A site's number counts its element's sites in the structure's order.", "Spin–orbit coupling is left out, which can move the gradients at and beside Pa. In our tests it moved some heavy elements' by next to nothing, and Bi's in Bi₂Se₃ by over half.", "The gradients are those of the magnetic state, whose order, uneven filling of the orbitals or slight distortion can give a site a gradient or an asymmetry that the structure's symmetry forbids. Where it makes a site's atoms differ, the largest is given. An NQR line leaves out the hyperfine field of that order, which would split it.", "The remaining notes are on the crystal's structure and ground state.", "Few compounds of Pa have been made, so a missing competing phase is likelier than usual.", "A partly filled 5f shell has several states in r²SCAN, and a calculation can end in one that is up to 0.1 eV per atom above the lowest, with another gap and another ranking of the magnetic orders.", "r²SCAN puts the filled 5f levels of protactinium too high and the empty ones too low, which can close a gap, and then makes its magnetic order unreliable.", "r²SCAN+rVV10 can give a metal moments that are too large, or that the real one lacks, and can choose the wrong order."], "caution": "Some of these results are doubtful; see the notes after them.", "structure": {"cell": {"a": 11.401, "b": 4.087, "c": 11.607, "beta": 107.7}, "sites": [["Rb", "2e", 0.0823, 0.25, 0.1906], ["Pa", "2e", 0.1633, 0.25, 0.5739], ["Pa", "2e", 0.4988, 0.25, 0.335], ["Pa", "2e", 0.6803, 0.25, 0.0113], ["S", "2e", 0.1561, 0.25, 0.9384], ["S", "2e", 0.3737, 0.25, 0.5089], ["S", "2e", 0.4735, 0.25, 0.0922], ["S", "2e", 0.6701, 0.25, 0.7667], ["S", "2e", 0.734, 0.25, 0.2743], ["S", "2e", 0.9274, 0.25, 0.5896]], "relaxed_in": "r²SCAN+rVV10", "starting_structure": "a calculated one from the Alexandria database"}, "values": {"sites": {"Rb": {"Vzz_1e21_V_per_m2": 1.77, "asymmetry": 0.68, "Vzz_axis": "along b", "isotope": "87Rb", "quadrupole_coupling_size_MHz": 5.7, "highest_NQR_line_MHz": 3.07}, "Pa1": {"Vzz_1e21_V_per_m2": null}, "Pa2": {"Vzz_1e21_V_per_m2": null}, "Pa3": {"Vzz_1e21_V_per_m2": null}, "S1": {"Vzz_1e21_V_per_m2": 1.04, "asymmetry": 0.62, "isotope": "33S", "quadrupole_coupling_size_MHz": 1.74, "highest_NQR_line_MHz": 0.925}, "S2": {"Vzz_1e21_V_per_m2": 0.86, "asymmetry": 0.53, "isotope": "33S", "quadrupole_coupling_size_MHz": 1.44, "highest_NQR_line_MHz": 0.751}, "S3": {"Vzz_1e21_V_per_m2": 0.58, "asymmetry": 0.98, "isotope": "33S", "quadrupole_coupling_size_MHz": 0.966, "highest_NQR_line_MHz": 0.556}, "S4": {"Vzz_1e21_V_per_m2": 0.92, "asymmetry": 0.95, "isotope": "33S", "quadrupole_coupling_size_MHz": 1.54, "highest_NQR_line_MHz": 0.879}, "S5": {"Vzz_1e21_V_per_m2": 2.29, "asymmetry": 0.32, "isotope": "33S", "quadrupole_coupling_size_MHz": 3.85, "highest_NQR_line_MHz": 1.96}, "S6": {"Vzz_1e21_V_per_m2": 0.79, "asymmetry": 0.15, "isotope": "33S", "quadrupole_coupling_size_MHz": 1.32, "highest_NQR_line_MHz": 0.662}}}, "ground_state": {"method": "r²SCAN+rVV10", "program": "dft", "energy_above_hull_meV_per_atom": 66, "magnetic_order": "ferromagnetic"}, "notes_on_the_results": {"notes": ["In 10²¹ V/m², Vzz comes out as +21.2 (asymmetry 0.36) at Pa1, +10.2 (asymmetry 0.98) at Pa2 and +29.4 (asymmetry 0.12) at Pa3. That isn't given as a value, since the f shell may be partly filled, and this calculation can't be relied on for which of its orbitals are filled.", "At S1, S2, S3, S4, S5 and S6, a coarser mesh of k-points may change the gradient by up to a quarter, or by 0.04 × 10²¹ V/m² where it is small.", "Where the asymmetry is near 1, Vzz's sign and axis say little.", "The remaining notes are on the crystal's structure and ground state.", "The ground state's moments on protactinium are the spins alone, without the orbital moments that spin–orbit coupling brings. The real moments on protactinium, and their order, may be quite different, or they may vanish."]}, "run_times": {"this_property": ["r²SCAN+rVV10 single point with electric field gradients, 2 runs (20 atoms, spin-polarised): 3.8 min (180 k-points) and 11 min (390 k-points) on 16 vCPUs (Intel Xeon)."]}}